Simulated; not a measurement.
{"step": "Al(N(CH3)2)2* + NiCl2* → Al(N(CH3)2)2Cl* + NiCl*", "face": "Ni₂Al₃(10-11)", "about": "Part of a network of reactions for the thermal atomic layer deposition of Ni2Al3 on itself. The slab was cut from the crystal at rev-vdW-DF2's lattice (a = 4.023, c = 4.895 Å), and is 8.5 Å thick, with its lowest 56% of atoms held and Al outermost. In rev-vdW-DF2 it had the lowest surface energy of 27 endings of 9 low-index faces that aren't polar, each in its smallest cell, at chemical potentials midway between those of the film's equilibria with its two neighbouring solids. In rev-vdW-DF2's tests of this slab with Cl, CO and an adatom, a finer k-mesh than the energies' moved an energy of adsorption by up to 0.01 eV (0.9%), a wider cell (where the site was the same) by 0.01 eV (0.9%), and more held layers by 0.04 eV (2.9%), where the percentages are of those energies' mean size.", "method": "Plane-wave PAW DFT in our DFT code. rev-vdW-DF2 made the structures and vibrations, from starts that learned potentials proposed, and r²SCAN+rVV10, optB88-vdW and RPBE are single points on those structures. optB88-vdW is close kin to rev-vdW-DF2, so their agreement shows little, and RPBE has no dispersion, so it binds large fragments too weakly. A star marks what is adsorbed. Each fragment is alone in its cell on a clean face, where a film that grows is crowded and rough. Energies are electronic, with no zero-point energy unless they say so. The slab is Al96Ni48, with its lowest 80 atoms held, in a cell of 1.93 nm² by 27.5 Å, with a dipole correction. Its k-mesh is 2×2 shifted for structures and 3×3 for energies, which are extrapolated from a Gaussian smearing of 0.2 eV. Each energy had a search for lower electronic states. rev-vdW-DF2's also tested for a magnet, and the other methods have spin only where it found one. Wavenumbers are with the slab held still, so by the reduced mass the stretch of a bond to one of its atoms is too low, by up to about half where that atom is much the lighter. Reactants and products are each at their lowest found, and apart, from runs that aren't among those timed here. For a metal complex that any cycle doses, a whole silane, H2, O2, O3 and N2O, that is only among the forms in which it lands from the gas. Atoms count as bonded within 1.22 times the sum of their covalent radii plus 0.1 Å, and hollows of different stacking aren't told apart.", "search": "The learned potential PET-MAD began 18 scans and 40 guesses with the bonds half made, and refined the lowest, which it also tried at 24 other places. Another learned potential climbed from 32 copies of the lowest tops. DFT tried 3 of the lowest paths, and a lower one may exist. Moves between sites and conformers are taken to be faster than the step. One calculator jumped between all these structures, which is the likely cause of any warning on its trajectory's energy.", "known_errors": ["Against 15 barriers of small molecules on Ru, Rh, Ir and NiAl, derived from measurements (three are those of functionals that match molecular beams, one of them RPBE), the mean absolute error was 0.41 eV (46% of the mean size) in rev-vdW-DF2, 0.50 (55%) in r²SCAN+rVV10, 0.35 (39%) in optB88-vdW and 0.16 (18%) in RPBE. On average rev-vdW-DF2 put the 7 from the gas 0.56 eV (77%) too low, the 5 splittings on the surface 0.29 eV (31%) too low and the 3 recombinations 0.28 eV (22%) too high. In rev-vdW-DF2, 29 differences between them of over 0.2 eV (0.87 on average) were 58% off, and 86% had the right sign. So rev-vdW-DF2 missed our pass mark (0.2 eV and 25%, with differences under 50% off and 85% right in sign). RPBE met it. Trends between faces are barely tested. No measured case had a halogen, a precursor or a large ligand, or was on Mo or a silicide.", "In all 26 whole reactions that were checked against tabulated enthalpies (of metal halides, carbonyls and RuO₄), all four methods put the way from the gaseous precursor to the film too far uphill, by a mean 1.6 to 1.9 eV a molecule (47% to 57% of the mean size). Their spread doesn't show this error, and how it's shared among the steps is unknown.", "A random 162 steps were searched again on PET-MAD alone, about three times as hard and from another seed. In rev-vdW-DF2 its top was over 0.1 eV lower (about 14% of a typical barrier) in 24, and that much higher in 11. Only 10 of the lower ones were converged saddles that lead to the products, and those were at most 0.5 eV lower.", "As a test of the program alone, VASP made r²SCAN+rVV10 single points on the same structures for 1099 steps of smaller fragments without spin. Its barriers differed from our DFT code's by a mean 0.004 eV (0.6% of their mean size), and by at most 0.03."], "outcome": "The top is a saddle that was converged on DFT's forces, with a negative curvature along its mode. DFT relaxations from its two sides gave the structures before and after it. Those could stop at 0.05 eV/Å, so either may be a shelf and no true minimum.", "top_above_the_reactants_eV": {"rev-vdW-DF2": 0.57, "r²SCAN+rVV10": 0.76, "optB88-vdW": 0.53, "RPBE": 0.73, "range": "0.23 eV, 36% of their mean size (0.23 eV without RPBE)"}, "reaction_energy_eV": {"rev-vdW-DF2": -0.59, "r²SCAN+rVV10": -0.49, "optB88-vdW": -0.69, "RPBE": -0.59, "range": "0.20 eV, 34% of their mean size (0.20 eV without RPBE)", "signs": "agree"}, "rates": {"about": "By transition-state theory, at kT/h over the highest in free energy of the top and the two sides, with no tunnelling, diffusion or count of equivalent paths. Where two fragments meet, a constant is per site, and is to be multiplied by both coverages. The adsorbate's atoms vibrate harmonically on a rigid slab, with imaginary modes and those under 50 cm⁻¹ raised to that, which understates the entropy of what is loosely bound.", "°C": [200, 300, 400], "forward": {"rev-vdW-DF2_zero_point_change_to_the_top_eV": 0.0, "rev-vdW-DF2_prefactor_over_the_top_at_300_°C_per_s": "1.9e+12", "log10_rate_constant_per_s": {"rev-vdW-DF2": [6.2, 7.3, 8.0], "r²SCAN+rVV10": [4.2, 5.6, 6.6], "optB88-vdW": [6.7, 7.7, 8.4], "RPBE": [4.5, 5.9, 6.8], "range": [2.5, 2.1, 1.8], "range_without_RPBE": [2.5, 2.1, 1.8]}}, "backward": {"rev-vdW-DF2_zero_point_change_to_the_top_eV": -0.03, "rev-vdW-DF2_prefactor_over_the_top_at_300_°C_per_s": "4.4e+12", "log10_rate_constant_per_s": {"rev-vdW-DF2": [0.6, 2.7, 4.2], "r²SCAN+rVV10": [-0.4, 1.9, 3.5], "optB88-vdW": [0.0, 2.3, 3.8], "RPBE": [-1.2, 1.3, 3.0], "range": [1.8, 1.4, 1.2], "range_without_RPBE": [1.0, 0.8, 0.7]}}}, "in_rev-vdW-DF2": {"apart": {"Al(N(CH3)2)2*": "Al to 3 Al and 1 Ni; N to 1 Al (×2)", "NiCl2*": "Ni to 4 Al; Cl to 1 Al (×2)", "Al(N(CH3)2)2Cl*": "Al to 3 Al; N to 1 Al (×2)", "NiCl*": "Ni to 4 Al; Cl to 1 Al"}, "along_the_path": {"before": {"eV_against_the_top_on_the_structures_mesh": -0.31, "parting_Ni20–Cl21_Å": 2.31, "forming_Al1–Cl21_Å": 4.01, "bonded": "Al to 3 Al and 1 Ni; N to 1 Al (×2); Ni to 4 Al; Cl to 1 Al (×2)"}, "top": {"eV_against_the_top_on_the_structures_mesh": 0.0, "parting_Ni20–Cl21_Å": 2.38, "forming_Al1–Cl21_Å": 2.77, "bonded": "Al to 3 Al; N to 1 Al (×2); Ni to 4 Al; Cl to 1 Al"}, "after": {"eV_against_the_top_on_the_structures_mesh": -1.07, "parting_Ni20–Cl21_Å": 5.51, "forming_Al1–Cl21_Å": 2.17, "bonded": "Al to 3 Al; N to 1 Al (×2); Ni to 4 Al; Cl to 1 Al"}}, "at_the_top": {"bonds_to_the_slab_Å": {"Al1–Al(s)": [2.46, 2.9, 3.03], "N6–Al(s)": [2.1], "N15–Al(s)": [2.09], "Ni20–Al(s)": [2.35, 2.36, 2.47, 2.47], "Cl22–Al(s)": [2.29]}, "own_bonds_Å": {"Al1–N6": 2.04, "C2–N6": 1.49, "N6–C7": 1.49, "Al1–N15": 1.96, "C11–N15": 1.49, "N15–C16": 1.48, "Al1–Cl21": 2.77, "Ni20–Cl21": 2.38, "Ni20–Cl22": 2.41}, "bader_charge_e": -3.51, "bader_charges_e": {"Al1": 1.08, "C2": 0.29, "N6": -1.46, "C7": 0.27, "C11": 0.29, "N15": -1.51, "C16": 0.29, "Ni20": -1.31, "Cl21": -0.69, "Cl22": -0.77}, "work_function_eV": {"clean": 3.88, "with_it": 3.69}, "largest_move_of_a_slab_atom_Å": 0.57, "wavenumbers_cm-1": "69i 69 73 86 90 110 125 132 157 161 163 174 179 190 212 214 222 239 247 256 269 275 287 334 347 378 415 418 483 537 865 886 1000 1006 1069 1074 1077 1083 1129 1132 1187 1193 1378 1384 1403 1405 1415 1416 1422 1427 1434 1442 1448 1457 2882 2896 2899 2905 2940 2955 2959 2965 2975 3000 3002 3030", "structure_Å": "Al1 0.00 0.00 2.02; C2 2.85 0.76 3.18; H3 2.55 0.47 4.21; H4 3.54 1.62 3.25; H5 3.40 -0.06 2.71; N6 1.66 1.13 2.37; C7 1.14 2.40 2.96; H8 1.87 3.22 2.82; H9 0.96 2.28 4.04; H10 0.20 2.69 2.48; C11 -0.72 -2.76 2.87; H12 -0.44 -3.83 2.76; H13 -0.79 -2.53 3.95; H14 -1.71 -2.61 2.43; N15 0.32 -1.92 2.22; C16 1.59 -2.26 2.89; H17 1.77 -3.35 2.84; H18 1.57 -1.96 3.95; H19 2.45 -1.78 2.40; Ni20 -4.19 -1.40 1.52; Cl21 -2.63 -0.19 2.87; Cl22 -6.16 -0.38 2.48; Al(s) 0.36 -2.18 0.14; Al(s) 2.16 1.30 0.34; Al(s) -0.78 0.95 -0.11; Al(s) -5.34 -3.02 0.06; Al(s) -3.30 0.09 -0.07; Al(s) -5.99 -0.36 0.20; Al(s) -2.76 -2.54 0.04"}}, "notes": ["Whatever has over nine atoms other than H is in a wider cell than the rest. Each energy is taken against its own cell's clean slab."], "run_times": ["a search for a fragment's poses with the learned potential PET-MAD (163 atoms): 1,689 s on 16 vCPUs (Intel Xeon).", "a search for a step's saddles with the learned potential PET-MAD (166 atoms): 5,039 s on 16 vCPUs (Intel Xeon).", "rev-vdW-DF2 search for a saddle and its ends in our DFT code, with the learned potential PET-MAD choosing the steps, 2 runs (166 atoms): 1,340 to 2,397 s each on 16 vCPUs (Intel Xeon).", "rev-vdW-DF2 relaxation of a slab in our DFT code (144 atoms): 128 s on 16 vCPUs (Intel Xeon).", "rev-vdW-DF2 single point on a slab in our DFT code, with a search for lower electronic states, 2 runs (144 atoms): 99 to 707 s each on 16 vCPUs (AMD EPYC, Intel Xeon).", "r²SCAN+rVV10 single point on a slab in our DFT code, with a search for lower electronic states, 2 runs (144 to 166 atoms): 380 to 456 s each on 16 vCPUs (Intel Xeon).", "optB88-vdW single point on a slab in our DFT code, with a search for lower electronic states, 2 runs (144 to 166 atoms): 102 to 143 s each on 16 vCPUs (AMD EPYC).", "RPBE single point on a slab in our DFT code, with a search for lower electronic states, 2 runs (144 to 166 atoms): 76 to 130 s each on 16 vCPUs (AMD EPYC, Intel Xeon).", "searches for saddles and their ends with a learned potential, and not DFT (166 atoms): 14 s on one shared H100.", "a run of our DFT code that needed more memory (166 atoms): 381 s on 16 vCPUs (Intel Xeon).", "rev-vdW-DF2 single point on a slab in our DFT code, with a search for lower electronic states (166 atoms): 268 s on 32 vCPUs (AMD EPYC).", "rev-vdW-DF2 force constants of an adsorbate by finite differences in our DFT code, 4 runs (166 atoms): 1,332 to 1,595 s each on 16 vCPUs (AMD EPYC, Intel Xeon)."]}